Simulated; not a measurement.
{"fragment": "Al(CH3)Cp", "formula": "AlC6H8", "abbreviations": {"Cp": "cyclopentadienyl, C5H5"}, "face": "θ-CuAl₂(001)", "about": "Part of a network of reactions for the thermal atomic layer deposition of CuAl2 on itself. The slab was cut from the crystal at rev-vdW-DF2's lattice (a = 6.044, c = 4.870 Å), and is 7.1 Å thick, with its lowest 55% of atoms held and Al outermost. In rev-vdW-DF2 it had the lowest surface energy of 29 endings of 9 low-index faces that aren't polar, each in its smallest cell, at chemical potentials midway between those of the film's equilibria with its two neighbouring solids. In rev-vdW-DF2's tests of this slab with Cl, CO and an adatom, a finer k-mesh than the energies' moved an energy of adsorption by up to 0.07 eV (5.8%), a wider cell (where the site was the same) by 0.02 eV (1.8%), and more held layers by 0.10 eV (8.0%), where the percentages are of those energies' mean size. The film is taken to be this form of the crystal, though it may grow in another, or be amorphous.", "method": "Plane-wave PAW DFT. rev-vdW-DF2 made the structures and vibrations, from starts that learned potentials proposed, and r²SCAN+rVV10, optB88-vdW and RPBE are single points on those structures. optB88-vdW is close kin to rev-vdW-DF2, so their agreement shows little, and RPBE has no dispersion, so it binds large fragments too weakly. A star marks what is adsorbed. Each fragment is alone in its cell on a clean face, where a film that grows is crowded and rough. Energies are electronic, with no zero-point energy unless they say so. The slab is Al64Cu24, with its lowest 48 atoms held, in a cell of 1.46 nm² by 25 Å, with a dipole correction. Its k-mesh is 3×3 for structures and 3×3 for energies, which are extrapolated from a Gaussian smearing of 0.2 eV. Each energy had a search for lower electronic states. rev-vdW-DF2's also tested for a magnet, and the other methods have spin only where it found one. Free molecules and solids were relaxed in rev-vdW-DF2 too, in cells and meshes of their own, and each method has one cutoff for them and the slab. Atoms count as bonded within 1.22 times the sum of their covalent radii plus 0.1 Å, and hollows of different stacking aren't told apart. Wavenumbers are with the slab held still, so by the reduced mass the stretch of a bond to one of its atoms is too low, by up to about half where that atom is much the lighter.", "search": "The learned potential PET-MAD relaxed 112 starts, which were made by docking it at random sites. It then tried 96 changes to the lowest. Another learned potential relaxed 144 more starts. DFT relaxed 6 of the proposed structures.", "known_errors": ["Against 9 binding energies of H, O and small molecules on Ru, Rh and Ir, derived from measurements, the mean absolute error was 0.33 eV (29% of the mean size) in rev-vdW-DF2, 0.49 (43%) in r²SCAN+rVV10, 0.33 (29%) in optB88-vdW and 0.29 (25%) in RPBE. In rev-vdW-DF2, all of them were too strong. RPBE's error is mostly that of NH₃ and two alkanes, which it binds too weakly or not at all. In rev-vdW-DF2, 7 differences between them of over 0.2 eV (0.61 on average) were 25% off, and 100% had the right sign. So rev-vdW-DF2 missed our pass mark (0.2 eV and 25%, with differences under 50% off and 85% right in sign). Trends between faces are barely tested. No measured case had a halogen, a precursor or a large ligand, or was on Mo or a compound.", "In all 26 whole reactions that were checked against tabulated enthalpies (of metal halides, carbonyls and RuO₄), all four methods put the way from the gaseous precursor to the film too far uphill, by a mean 1.6 to 1.9 eV a molecule (47% to 57% of the mean size). Their spread doesn't show this error, and how it's shared among the steps is unknown.", "A random 75 early fragments were searched again, about three times as hard and from another seed. In rev-vdW-DF2 that found a state over 0.1 eV lower (3% of a mean formation energy) in 6 of them, by at most 0.8 eV. The larger ones among them had had about 50 to 65 starts on PET-MAD, where later ones have 112."], "first_starts_that_became_something_else_on_PET-MAD": {"Al(Cp)* + CH3*": 16}, "formation_energy_eV": {"reaction": "Al(solid) + 6 CH4(g) → Al(CH3)(Cp)* + 8 H2(g)", "rev-vdW-DF2": 5.61, "r²SCAN+rVV10": 6.39, "optB88-vdW": 5.36, "RPBE": 7.22, "range": "1.86 eV, 30% of their mean size (1.03 eV without RPBE)", "signs": "agree"}, "in_rev-vdW-DF2": {"bonded": "Al to 2 Al; C to 1 Al (×3)", "bonds_to_the_slab_Å": {"Al1–Al(s)": [2.59, 2.6], "C6–Al(s)": [2.02], "C12–Al(s)": [2.06], "C14–Al(s)": [2.05]}, "own_bonds_Å": {"Al1–C2": 1.98, "C6–C8": 1.49, "C8–C10": 1.37, "C10–C12": 1.48, "C6–C14": 1.56, "C12–C14": 1.55}, "bader_charge_e": "not given, as its basins were doubtful", "work_function_eV": {"clean": 4.06, "with_it": 3.98}, "largest_move_of_a_slab_atom_Å": 0.68, "poses_and_their_eV_above_it_on_the_structures_mesh": [["Al to 2 Al; C to 1 Al (×3)", 0.0], ["Al to 2 Al and 1 Cu; C to 1 Al (×3)", 0.1], ["Al to 2 Al and 1 Cu; C to 1 Al", 0.11]], "structure_Å": "Al1 0.00 0.00 2.22; C2 -0.76 -0.03 4.05; H3 -1.78 0.39 4.02; H4 -0.84 -1.05 4.45; H5 -0.17 0.57 4.76; C6 3.70 0.44 2.08; H7 4.37 1.25 2.43; C8 2.57 0.14 2.99; H9 2.08 0.90 3.62; C10 2.31 -1.20 3.01; H11 1.57 -1.70 3.65; C12 3.23 -1.92 2.11; H13 3.55 -2.91 2.48; C14 4.40 -0.93 1.86; H15 5.18 -1.06 2.65; Al(s) -0.50 -1.63 0.26; Al(s) 0.26 1.74 0.31; Al(s) 3.01 1.05 0.27; Al(s) 2.35 -2.34 0.30; Al(s) 5.36 -1.31 0.09"}, "run_times": ["a search for a fragment's poses with the learned potential PET-MAD (103 atoms): 930 s on 16 vCPUs (Intel Xeon).", "relaxations with a learned potential, and not DFT (103 atoms): 36 s on one shared H100.", "rev-vdW-DF2 relaxation of a slab, 7 runs (88 to 103 atoms): 45 to 717 s each on 16 vCPUs (AMD EPYC).", "rev-vdW-DF2 single point on a slab, with a search for lower electronic states, 4 runs (88 to 103 atoms): 29 to 357 s each on 16 vCPUs (AMD EPYC, Intel Xeon).", "r²SCAN+rVV10 single point on a slab, with a search for lower electronic states, 2 runs (88 to 103 atoms): 112 to 715 s each on 16 vCPUs (AMD EPYC, Intel Xeon).", "optB88-vdW single point on a slab, with a search for lower electronic states, 2 runs (88 to 103 atoms): 32 to 110 s each on 16 vCPUs (AMD EPYC, Intel Xeon).", "RPBE single point on a slab, with a search for lower electronic states, 2 runs (88 to 103 atoms): 34 to 41 s each on 16 vCPUs (AMD EPYC).", "rev-vdW-DF2 force constants of an adsorbate by finite differences in the DFT code, 3 runs (103 atoms): 805 to 2,474 s each on 16 vCPUs (AMD EPYC, Intel Xeon)."]}